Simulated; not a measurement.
{"formula": "MgSe2", "space_group": "Pnnm", "property": "lattice thermal conductivity", "of": {"temperature_K": 300}, "method": {"name": "the phonons' Boltzmann equation with three-phonon, four-phonon and isotope scattering, and wave-like tunnelling between branches, on forces from r²SCAN", "program": "The DFT code, phono3py 4.13 and FourPhonon 1.3, with our own scripts for the force constants", "known_error": "In our test of r²SCAN near 300 K on 44 crystals that are bonded in three dimensions, it lay typically 13% above single crystals' measured values and 50% above polycrystals', and one in ten was off by a factor of 2."}, "notes": ["The conductivity is a mean over directions, for the perfect lattice as it is at 0 K, whether or not that survives to this temperature.", "The force constants were fitted to the forces in 156 randomly displaced supercells, with Born charges found by perturbation theory with r²SCAN.", "The strongest bonds set the cubic forces' share, which says little of a loosely held atom.", "The carriers' medians are weighted by the heat that each mode carries, and that of the free path needn't be the product of the other two. These medians follow whichever modes still carry the heat, so more scattering can raise them.", "Branches are counted from the lowest at each wavevector.", "The phonons' mesh has 2,145 wavevectors, and a listed mode's share of the heat is that of all its equivalent wavevectors together. The modes nearest Γ also stand for the longer waves that the mesh misses, so their shares, and those of the lowest frequencies, depend on the mesh.", "Tunnelling between branches is in the conductivity, and is left out of the shares of the heat and of the medians.", "The grains' walls are taken to scatter every phonon. The values by axis within one grain include tunnelling.", "Wavevectors q are in the reciprocal axes of the conventional cell.", "The remaining notes are on the crystal's structure and ground state.", "The gap in r²SCAN is typically 20 to 30% too narrow, by our tests."], "caution": "The crystal's structure or ground state is in some doubt; see the notes after the results.", "values": {"conductivity_W_per_m_K": 6.7, "conductivity_by_axis_W_per_m_K": {"a": 6.3, "b": 5.2, "c": 8.7}, "isotopically_pure_conductivity_W_per_m_K": 7.1, "conductivity_in_100_nm_grains_W_per_m_K": 4.7, "conductivity_by_axis_within_one_100_nm_grain_W_per_m_K": {"a": 4.2, "b": 3.7, "c": 6.3}, "frequency_below_which_heat_is_carried_in_100_nm_grains_cm-1": {"50%": 70, "90%": 115}, "percent_of_heat_by_the_lowest_three_branches_in_100_nm_grains": 64, "lattice_thermal_diffusivity_mm2_per_s": 4.0, "isochoric_heat_capacity_MJ_per_m3_K": 1.67, "heat_carriers": {"median_free_path_nm": 28, "median_speed_km_per_s": 2.3, "median_lifetime_ps": 14, "percent_of_heat_capacity_that_carries_half_the_heat": 3.6}, "frequency_below_which_heat_is_carried_cm-1": {"50%": 62, "90%": 107}, "percent_of_heat_by_frequency_cm-1": {"0 to 20": 6, "20 to 40": 20, "40 to 60": 22, "60 to 80": 24, "80 to 100": 15, "100 to 120": 7, "120 to 140": 3, "over 140": 3}, "percent_of_heat_by_branch": {"1": 22, "2": 24, "3": 25, "4": 13, "5": 4, "6": 3, "7 to 18": 9}, "modes_that_carry_the_most_heat": [{"branch": 2, "at": "q = (1/13, 0, 1/15)", "equivalent_wavevectors": 4, "frequency_cm-1": 20, "speed_km_per_s": 2.7, "lifetime_ps": 210, "percent_of_heat": 2.1}, {"branch": 3, "at": "q = (1/13, 0, 0)", "equivalent_wavevectors": 2, "frequency_cm-1": 25, "speed_km_per_s": 5.1, "lifetime_ps": 99, "percent_of_heat": 2.0}, {"branch": 2, "at": "q = (1/13, 1/11, 1/15)", "equivalent_wavevectors": 8, "frequency_cm-1": 23, "speed_km_per_s": 2.6, "lifetime_ps": 93, "percent_of_heat": 1.6}, {"branch": 3, "at": "q = (0, 0, 1/15)", "equivalent_wavevectors": 2, "frequency_cm-1": 23, "speed_km_per_s": 4.2, "lifetime_ps": 95, "percent_of_heat": 1.5}, {"branch": 3, "at": "q = (1/13, 1/11, 0)", "equivalent_wavevectors": 4, "frequency_cm-1": 34, "speed_km_per_s": 4.9, "lifetime_ps": 38, "percent_of_heat": 1.2}, {"branch": 3, "at": "q = (0, 1/11, 1/15)", "equivalent_wavevectors": 4, "frequency_cm-1": 30, "speed_km_per_s": 4.1, "lifetime_ps": 42, "percent_of_heat": 1.0}, {"branch": 3, "at": "q = (1/13, 1/11, 1/15)", "equivalent_wavevectors": 8, "frequency_cm-1": 38, "speed_km_per_s": 4.4, "lifetime_ps": 17, "percent_of_heat": 0.8}, {"branch": 1, "at": "q = (0, 1/11, 0)", "equivalent_wavevectors": 2, "frequency_cm-1": 9, "speed_km_per_s": 2.0, "lifetime_ps": 280, "percent_of_heat": 0.8}], "heat_capacity_weighted_anharmonic_linewidth_percent_of_frequency": 1.7, "cubic_forces_at_classical_thermal_displacements_percent_of_harmonic": 21, "four_phonon_percent_of_heat_carrying_phonons_scattering": 12, "tunnelling_percent_of_conductivity": 1}, "structure": {"cell": {"a": 5.25, "b": 6.49, "c": 4.089}, "sites": [["Mg", "2a", 0, 0, 0], ["Se", "4g", 0.1816, 0.3906, 0]], "relaxed_in": "r²SCAN", "starting_structure": "a calculated one from the Alexandria database"}, "ground_state": {"method": "r²SCAN", "program": "dft", "energy_above_hull_meV_per_atom": 40, "magnetic_order": "none"}, "notes_on_the_results": {"notes": ["The conductivity would be 16% higher without four-phonon scattering, and 4% lower in the relaxation-time approximation.", "Our own correction for the longest sound waves, which phono3py's mesh samples poorly, gives 7% of the conductivity.", "By the fitted force constants, the lowest optical mode at Γ is 56 cm⁻¹, moving the atoms mostly along c, with 86% of its kinetic energy on Se and 14% on Mg; and the lowest mode of the waves that double the cell, at q = (1/2, 0, 0), is 35 cm⁻¹, moving the atoms mostly along c, with 82% of its kinetic energy on Se and 18% on Mg. Under 40 cm⁻¹ the fit can be off by tens of cm⁻¹, and can hide a weak instability. A mode can be low because its atoms are heavy, so these shares needn't show which atom is held most loosely.", "A separate calculation of its harmonic spectrum, by frozen waves, found no imaginary mode at its own wavevectors.", "The remaining notes are on the crystal's structure and ground state.", "The crystal lies 40 meV per atom above another structure of this formula, one from the Materials Project in space group Pa-3."]}, "run_times": {"this_property": ["Drawing of randomly displaced supercells: 1 s on 4 vCPUs (AMD EPYC).", "r²SCAN single point, 148 runs: from 8 s (18 atoms, 16 k-points) to 52 s (30 atoms, 12 k-points) on 4 vCPUs, summing to 50 min.", "r²SCAN single point, 12 runs: from 7 s (30 atoms, 16 k-points) to 23 s (30 atoms, 3×3×3 k-mesh) on 16 vCPUs, summing to 2.7 min.", "r²SCAN DFPT permittivity and Born charges with their ground state (6 atoms, 120 k-points, further k-points of its own for the field's response): 13 s on 16 vCPUs (Intel Xeon).", "phono3py and FourPhonon, phonon Boltzmann transport with three-phonon scattering and randomly sampled four-phonon processes, after a fit of force constants to given forces (6 atoms, 2,145 three-phonon q-points): 3.5 min on 16 vCPUs (Intel Xeon).", "Together these used 5.1 vCPU-hours."]}}